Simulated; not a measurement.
{"formula": "CeNdH2Br4", "space_group": "P-6m2", "property": "Bader charges", "method": {"name": "r²SCAN+rVV10, with Bader's analysis of the density", "program": "our DFT code", "known_error": "In our tests on ten compounds of lanthanides with 4f in the core, our DFT code's charge on the lanthanide was 0.03 to 0.08 e higher than VASP's, and no other element's differed by more."}, "notes": ["A Bader charge is not an oxidation state: in a salt it's usually smaller, and in an alloy it also counts how the atoms share the space.", "Our own script averages the atoms' charges, and gives any maximum of the density on a bond between two like atoms of a non-metal or metalloid to those atoms.", "The remaining notes are on the crystal's structure and ground state.", "Nd is calculated as trivalent, with its 4f electrons held in the core, so their moment and levels are left out. Its PAW file is pslibrary's, regenerated with an added f projector that was set by agreement with VASP.", "r²SCAN leaves the 4f electron of trivalent Ce at the Fermi level, which can make an insulator a metal. A partly filled 4f shell has several states in r²SCAN, and a calculation can end in one that is up to 0.1 eV per atom above the lowest.", "r²SCAN+rVV10 can choose the wrong magnetic order, or give one to a crystal that really has none."], "caution": "The crystal's structure or ground state is in some doubt; see the notes after the results.", "structure": {"cell": {"a": 4.005, "c": 13.987}, "sites": [["Ce", "1a", 0, 0, 0], ["Nd", "1b", 0, 0, 0.5], ["H", "1c", "1/3", "2/3", 0], ["H", "1f", "2/3", "1/3", 0.5], ["Br", "2h", "1/3", "2/3", 0.3615], ["Br", "2i", "2/3", "1/3", 0.1396]], "relaxed_in": "r²SCAN+rVV10", "starting_structure": "a calculated one from the Open Quantum Materials Database"}, "values": {"mean_charges_e": {"Ce": 1.88, "Nd": 1.95, "H": -0.6, "Br": -0.66}, "mean_basin_volumes_Å3": {"Ce": 19.1, "Nd": 18.2, "H": 8.1, "Br": 35.1}}, "ground_state": {"method": "r²SCAN+rVV10", "program": "our DFT code", "energy_above_hull_meV_per_atom": 0, "magnetic_order_without_the_4f_moments_of_Nd": "antiferromagnetic", "kind_of_order_is_decided_in_this_method": false}, "notes_on_the_results": {"notes": ["The remaining notes are on the crystal's structure and ground state.", "The magnetic order is undecided, since the states that were compared may fill their orbitals differently.", "Beside the open 4f shell of trivalent Ce, the gap in r²SCAN+rVV10 usually opens at the 4f levels, and one of this size was typically a third of HSE06's in our tests."]}, "run_times": {"this_property": ["Our DFT code, r²SCAN+rVV10 single point with Bader charges (32 atoms, 48 k-points, spin-polarised): 1.9 min on 16 vCPUs (Intel Xeon)."]}}